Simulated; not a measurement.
{"formula": "Ti4Nb3Al9", "space_group": "P4/mmm", "property": "optical response and colour of a metal", "method": {"name": "r²SCAN", "program": "dft", "known_error": "In our tests on 21 metals, its reflectance near 633 nm missed the measured one by 4 percentage points in the median, but by 19 to 28 in copper, TiN and AuAl₂, and in an earlier test by 38 in VN."}, "notes": ["The spectrum is that of independent particles, without local fields or spin–orbit coupling. The free electrons' damping isn't calculated, but taken as 0.1 eV. The transitions between bands are smeared by 0.1 eV, and their lifetimes, which would smooth peaks and dips, are left out.", "A reflectance is a flat surface's at normal incidence, and the colour is that of its mirror reflection in daylight. They and ε are means over polarisations. The film is free-standing and has that mean ε, and the sunlight is AM1.5G. The sphere is far smaller than the wavelength, and a value for a range is a mean over photon energy.", "The lowest plasmon is taken as the first energy at which ε₁ rises through zero with an ε₂ under 2, or under 5 if that zero is sharp. The strongest peak of energy loss can lie far higher. Over 8 eV ε₁ often grazes zero, so the plasmon can be many eV wide, and another zero could have counted. Its energy hasn't been tested against measurement."], "values": {"unscreened_plasma_energy_of_free_electrons_eV": 3.16, "least_unscreened_plasma_energy_over_polarisations_eV": 3.07, "polarisation_of_plasmon_and_onset": "none, as they are those of the mean ε", "lowest_plasmon_eV": 17.11, "interband_onset_eV": null, "reflectance_percent": {"450 nm": 51, "550 nm": 53, "633 nm": 55, "650 nm": 56}, "permittivity_at_633_nm": {"ε1": -1.9, "ε2": 20}, "interband_ε2": {"0.5 eV": 100, "0.75 eV": 64, "1 eV": 40, "1.25 eV": 27, "1.5 eV": 25, "2 eV": 19, "3 eV": 15, "5 eV": 8.8}, "plasmonic_quality_−ε1/ε2_at_633_nm": 0.1, "colour_CIELAB": {"L*": 78, "a*": 0, "b*": 2, "C*": 2}, "sunlight_absorbed_by_an_opaque_piece_percent": 39, "daylight_through_a_10_nm_film_percent": 23, "width_of_hyperbolic_range_eV": 0.0, "absorption_of_a_small_sphere_in_water_um2_per_um3": {"400 to 700 nm": 15, "700 to 1350 nm": 5.2}, "mean_interband_ε2_from_800_to_2500_nm": 46}, "structure": {"cell": {"a": 5.623, "c": 8.19}, "sites": [["Ti", "1a", 0, 0, 0], ["Ti", "1c", 0.5, 0.5, 0], ["Ti", "2e", 0, 0.5, 0.5], ["Nb", "1b", 0, 0, 0.5], ["Nb", "2f", 0, 0.5, 0], ["Al", "1d", 0.5, 0.5, 0.5], ["Al", "8r", 0.2499, 0.2499, 0.2505]], "relaxed_in": "r²SCAN", "starting_structure": "a calculated one from the Materials Project"}, "ground_state": {"method": "r²SCAN", "program": "dft", "energy_above_hull_meV_per_atom": 47, "magnetic_order": "none"}, "notes_on_the_results": {"notes": ["The free electrons' plasma energy is 3.16 eV (3.2 across c and 3.1 along c). The mean ε₁ first rises through zero at 2.16 eV, but with an ε₂ of 18 that is too damped to count as a plasmon. The lowest zero that is sharp, or has little loss, is the plasmon at 17.11 eV.", "Up to 8 eV, the mean ε₂ of the transitions between bands has a local peak of 11 at 6.1 eV. It is already over 1 at 0.3 eV, the lowest energy that is looked at, so no onset is given. A clear window, in which it stays under 1 just above the plasmon, is looked for only where the plasmon lies under 5 eV.", "At 633 nm, depending on the polarisation, it reflects 57% across c and 51% along c, a contrast of 5 points by the unrounded values.", "Between 0.5 and 5 eV, a small sphere of it in water absorbs with its most prominent peak at 4.88 eV, where its cross-section for each volume is 53 μm² per μm³ and ε is −0.70 + 7.8i for the polarisation that absorbs most. The sphere's plasmon needs ε₁ near −3.5 and a small ε₂.", "From 2.25 eV to 2.96 eV, ε₁ is negative for one polarisation and positive for another, and that is the widest of several such stretches. But to count as hyperbolic it has to be larger in size than ε₂ in both, and no such range is 0.05 eV wide. Within that stretch it comes nearest at 2.29 eV, where ε is −0.50 + 20i across c and 0.45 + 17i along c."]}, "run_times": {"this_property": ["r²SCAN single point with independent-particle optics (16 atoms, 256 k-points, 173 bands, k·p interpolation between the k-points): 2.6 min on 4 vCPUs (AMD EPYC)."]}}